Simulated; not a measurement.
{"formula": "SnGeS2", "space_group": "P2_1/m", "property": "relaxed structure and formation energy", "method": {"name": "r²SCAN+rVV10", "program": "dft", "known_error": "On layered crystals in our tests, it missed measured formation enthalpies by 0.08 eV per atom and volumes by 1.9% on average. Its competing phases and elements may have used any of our builds. Put on one zero, their energies agreed within 0.13 meV per atom in nine of ten, but about one magnetic run in fifty ended in another state."}, "notes": ["A learned potential took the relaxation's first steps, and DFT finished it. No distortion of lower symmetry was looked for, except any that an order of spins or orbitals brings, so the crystal may be unstable against one.", "The values with spin–orbit coupling rest on a further run, with no atom moved. All the others leave it out.", "The hull is built from a list of measured and predicted phases of these elements, in the same method. Most of those were relaxed by a learned potential and then loosely by DFT, which in a few left the potential's cell as it was.", "A label such as S1 counts that element's sites, in the structure's order.", "The formation energy is relative to grey Sn, diamond Ge and orthorhombic S₈."], "caution": "Some of these results are doubtful; see the notes after them.", "structure": {"cell": {"a": 4.435, "b": 3.782, "c": 10.923, "beta": 90.21}, "sites": [["Sn", "2e", 0.1211, 0.25, 0.1258], ["Ge", "2e", 0.3606, 0.25, 0.6179], ["S", "2e", -0.0091, 0.25, 0.3589], ["S", "2e", 0.4813, 0.25, 0.8371]], "relaxed_in": "r²SCAN+rVV10", "before_relaxation": {"source": "a calculated one from the Open Quantum Materials Database", "space_group": "P2_1/m", "cell": {"a": 4.399, "b": 3.853, "c": 11.134, "beta": 90.57}, "sites": [["Sn", "2e", 0.1159, 0.25, 0.1257], ["Ge", "2e", 0.3606, 0.25, 0.624], ["S", "2e", 0.0003, 0.25, 0.3571], ["S", "2e", 0.4743, 0.25, 0.8413]]}}, "values": {"formation_energy_eV_per_atom": -0.384, "energy_above_hull_meV_per_atom": 30, "cohesive_energy_eV_per_atom": 3.8, "band_gap_eV": 0.95, "gap_is_direct": false, "least_direct_gap_eV": 1.23, "density_g_per_cm3": 4.63, "volume_Å3_per_atom": 22.9, "magnetic_order": "none", "formation_energy_with_spin_orbit_eV_per_atom": -0.378, "band_gap_with_spin_orbit_eV": 0.93, "least_direct_gap_with_spin_orbit_eV": 1.23, "dimensions_of_bonding": 2, "is_polar": false, "nearest_neighbours_Å": {"Ge–S": 2.45, "Sn–S": 2.61}, "neighbours": {"Sn": "5 S (1 at 2.61, 2 at 2.62 and 2 at 3.30 Å) [SnS₃ trigonal pyramid; 1 more S at 3.54 Å]", "Ge": "3 S (1 at 2.45 and 2 at 2.46 Å) [GeS₃ trigonal pyramid]", "S1": "2 Ge at 2.46 Å and 1 Sn at 2.61 Å", "S2": "1 Ge at 2.45 Å and 4 Sn (2 at 2.62 and 2 at 3.30 Å)"}, "shortest_distances_of_other_pairs_Å": {"Ge–Ge": 3.43, "Sn–Sn": 3.5}, "lowest_mixture_of_other_formulas": [{"formula": "SnGeS3", "space_group": "P2_1/c", "share_of_atoms": 0.625, "formation_energy_eV_per_atom": -0.454, "structure_is_from": "the Materials Project"}, {"formula": "SnS", "space_group": "Pnma", "share_of_atoms": 0.25, "formation_energy_eV_per_atom": -0.522, "structure_is_from": "the Materials Project"}, {"formula": "Ge", "share_of_atoms": 0.125}], "energy_above_that_mixture_meV_per_atom": 30}, "notes_on_the_results": {"notes": ["Through its 5 S, Sn shares edges with 4 Sn and 2 Ge, and corners with 4 Sn (Sn–S–Sn 160°) and 2 Ge. Through its 3 S, Ge shares edges with 2 Sn, and corners with 2 Sn and 2 Ge (Ge–S–Ge 100°).", "The strongest bonds, judged by their lengths, form layers, and the shortest contact between those is Ge–S at 3.26 Å.", "Another structure of this formula, one from OQMD in space group Pmc2_1, lies 10 meV per atom below the crystal. That structure has a formation energy of −0.394 eV per atom and 22.8 Å³ per atom, and is listed with 8 atoms in its primitive cell. On its own mesh of k-points, that structure's gap is 1.3 eV in r²SCAN+rVV10.", "No moments survive from a start with parallel spins.", "The band gap is indirect, from the zone-boundary point k = (0.5, 0, −0.5) to a point near k = (0, 0.36, 0). The least direct gap lies at the zone-boundary point k = (0.5, 0, −0.5). Here k is in the reciprocal axes of the conventional cell.", "At its size, the gap in r²SCAN+rVV10 is typically 20 to 40% too narrow, by our tests, and can be under half the real one."]}, "run_times": {"relaxation_and_ground_state": ["The learned potential PET-MAD, first guess at the structure, which DFT may not use (8 atoms): 9 s on 4 vCPUs (Intel Xeon).", "r²SCAN+rVV10 single point, 2 runs (8 atoms): 5 s (40 k-points) and 10 s (50 k-points, spin-polarised) on 4 vCPUs (AMD EPYC).", "r²SCAN+rVV10 relaxation (8 atoms, 50 k-points, 11 steps): 13 s on 4 vCPUs (AMD EPYC).", "r²SCAN+rVV10 relaxation (8 atoms, 200 k-points, 5 steps): 9 s on 16 vCPUs (AMD EPYC).", "r²SCAN+rVV10 single point with band energies (8 atoms, 50 k-points, bands at 112 k-points): 10 s on 16 vCPUs (AMD EPYC).", "r²SCAN+rVV10 single point with band energies, 3 runs (8 atoms, 50 k-points): from 5 s (bands at 9 k-points) to 8 s (bands at 25 k-points) on 4 vCPUs (AMD EPYC), summing to 20 s.", "r²SCAN+rVV10+SOC single point with band energies (8 atoms, 40 k-points, bands at 13 k-points): 7 s on 16 vCPUs (AMD EPYC).", "Together these used 11 vCPU-minutes."]}}